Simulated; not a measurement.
{"material": "amorphous SiO₂/largely crystalline HfO₂ with an oxide layer of 75% Nd and 25% In", "family": "dipole layers between amorphous silica and largely crystalline hafnia", "design": {"dopant": "In", "codopant": "Nd", "share": 75}, "added_cations_1e14_per_cm2": {"In": 1.81, "Nd": 5.44}, "method": "Learned potentials made this structure. NEP89 quenched the two films, and PET-MAD relaxed them, and then, with every mass set to 25 u, melted the middle of the stack at 5000 K, held it at 3200 K for 4.5 ps, cooled it to 1400 K in 9 ps and then to 100 K, and relaxed it. r²SCAN in our DFT code at 500 eV (PAW, Γ point, dipole correction) then relaxed it for up to 12 steps, towards 0.12 eV/Å. Atoms tagged 0 stayed where the potentials put them, and those tagged 2 moved as one body. The undoped stacks' and crystalline oxides' values were calculated beforehand in our DFT code, with the same PAW files. A threshold shift is the vacuum step of a blank, which is the same stack with a layer of HfO₂, less this stack's. The learned potential is poor for open 4f shells, so it melted La in place of Nd, and only the DFT relaxation tells the two apart. There Nd is trivalent, with its 4f electrons held in the core, so their levels are left out of the gap.", "check_against_measurements": "This method missed its check: for six elements, differences between mean shifts were 0.32 V off, where 0.25 was allowed and predicting no change gives 0.44. That supports a large change's direction, and not its size. The other quantities are unchecked. No measured shift was compared for In. No measured shift was compared for Nd.", "limits": "There is no silicon channel, gate metal or fixed charge, and the layer was put at the interface by hand. The potentials have no explicit long-range electrostatics. PET-MAD's energies favour large dipoles more than r²SCAN's do, so it probably exaggerates differences between layers. The slab's free faces can set its gap. The melt's height is fixed by an assumed volume for each oxide, which the added thickness mostly repeats.", "note": "This is one small glass. Its step scatters from glass to glass by 0.6 to 1.2 V, depending on the layer, so only the mean of many is a prediction. A state's shares are as our DFT code divides it among the atoms, and another division would give other shares.", "caution": "Some of these results are doubtful; see the notes after them.", "zero_of_the_shifts": "The blank only adds HfO₂ to HfO₂, which should shift nothing, yet its vacuum step lies 0.26 ± 0.05 V from that of the stack with no layer, for an unknown cause. So the zero of these shifts is unsure by about that much, and those from the blank were mostly more negative than the measured ones.", "threshold_shift_of_all_cells_V": {"mean": -0.506, "standard_error": 0.07, "cells": 128, "mean_from_the_stack_with_no_layer": -0.242}, "r2SCAN": {"vacuum_step_hafnia_less_silica_eV": -1.946, "slab_gap_eV": 3.392, "highest_filled_state_shares": {"O": 0.93, "Si": 0.02, "Hf": 0.01, "Nd": 0.02, "In": 0.02}, "lowest_empty_state_shares": {"O": 0.4, "Si": 0.0, "Hf": 0.6, "Nd": 0.0, "In": 0.0}, "threshold_shift_V": 0.607, "largest_force_left_eV_per_angstrom": 0.123, "dopants": {"In": {"effective_coordination_number": 5.0, "oxygen_bond_angstrom": 2.125, "share_of_its_oxygens_on_Si": 0.45, "share_of_its_oxygens_on_Hf": 0.36}, "Nd": {"effective_coordination_number": 5.85, "oxygen_bond_angstrom": 2.398, "share_of_its_oxygens_on_Si": 0.7, "share_of_its_oxygens_on_Hf": 0.33}}, "Si_O_Si_bridges": 40, "oxygens_on_one_Si": 16, "O_O_bonds": 0}, "structure_from_the_learned_potentials": {"cell_angstrom": [10.5, 10.5, 29.0], "elements": "O Si O O O O Si O O O Si O O O Si O O Si O Si O Si O O O Si O Si Si O Si Si O O O O Si O O O O O Si O O O O O Si Si Si Si O O O O O O O O Si O O Si Si Si O O Si O Si O Hf O O O Hf Hf Hf O O O Hf Hf O O O Hf Hf O O Hf O O O O Hf O O Hf Hf Hf O O O O O O Hf O Hf O O O O O Hf O Hf Hf O Hf O Hf O O O O O O Hf O Hf O O O O O Hf Hf O O O O O O Nd O Nd Nd In O In O O O O O Nd Nd O Nd O O", "tags": "10101111011001011011101010001011110111000010000100101010010000010110110022222221112212211212111112211222112221112121212121212121221122121211121111111111111111111111", "positions_angstrom": [[8.837, 2.799, 13.385], [9.276, 6.598, 8.799], [1.572, 10.434, 10.707], [2.996, 5.014, 5.082], [5.394, 0.709, 13.222], [1.512, 7.545, 13.939], [0.663, 3.753, 15.847], [3.255, 2.258, 13.587], [1.563, 6.036, 6.813], [8.932, 6.466, 10.35], [1.788, 2.722, 13.013], [9.256, 2.443, 7.367], [2.486, 1.594, 8.807], [10.009, 6.101, 12.653], [8.118, 1.306, 7.256], [10.318, 9.537, 12.432], [3.201, 7.521, 11.381], [5.619, 5.34, 8.353], [3.984, 0.651, 11.031], [2.899, 0.395, 9.857], [0.494, 5.311, 16.356], [3.418, 9.474, 7.336], [10.071, 3.796, 11.067], [8.483, 7.932, 8.281], [5.742, 3.366, 13.471], [4.455, 5.193, 5.785], [5.246, 6.572, 5.423], [1.819, 4.564, 6.15], [4.867, 2.11, 13.955], [4.248, 5.209, 7.443], [5.227, 10.45, 11.769], [1.005, 3.971, 10.272], [9.328, 7.442, 18.235], [8.31, 2.062, 11.003], [0.328, 7.123, 8.746], [7.689, 7.262, 12.671], [1.147, 10.412, 12.31], [1.612, 5.402, 10.298], [0.644, 3.569, 8.654], [4.739, 2.2, 7.499], [10.146, 8.079, 6.372], [4.772, 8.794, 6.761], [2.627, 8.624, 14.295], [6.522, 4.073, 7.834], [7.016, 1.912, 6.222], [3.622, 9.763, 8.939], [6.17, 6.789, 7.881], [6.624, 0.246, 10.981], [5.922, 2.996, 6.743], [5.887, 7.631, 6.508], [6.945, 1.662, 10.187], [8.675, 8.676, 6.855], [1.955, 3.17, 11.461], [8.685, 10.321, 6.904], [0.834, 1.391, 12.947], [0.257, 4.085, 6.047], [2.465, 3.141, 6.671], [9.874, 2.815, 16.217], [2.119, 8.528, 7.189], [7.323, 1.287, 8.67], [10.026, 3.853, 7.5], [3.101, 0.407, 6.603], [5.366, 3.873, 5.483], [8.567, 6.196, 11.938], [0.922, 7.451, 7.252], [8.825, 3.34, 11.872], [7.826, 4.676, 11.844], [9.201, 5.213, 7.9], [4.42, 7.545, 12.336], [5.382, 5.456, 9.899], [3.167, 1.871, 7.351], [7.318, 8.254, 6.018], [9.705, 2.27, 22.388], [8.35, 9.274, 23.849], [3.099, 5.77, 23.858], [8.349, 5.769, 23.85], [9.718, 5.769, 22.381], [7.048, 4.017, 23.488], [9.717, 9.271, 22.38], [6.535, 8.718, 16.933], [4.092, 7.994, 13.931], [6.902, 9.132, 19.788], [1.803, 7.519, 23.488], [7.054, 7.52, 23.48], [1.678, 5.541, 19.592], [8.291, 0.534, 21.898], [5.9, 2.272, 23.916], [0.08, 2.179, 18.24], [8.154, 7.507, 19.847], [3.041, 4.012, 21.907], [9.272, 0.556, 18.179], [1.795, 0.522, 23.496], [9.43, 5.804, 20.269], [4.413, 7.494, 18.345], [9.693, 4.067, 18.459], [8.094, 8.956, 14.595], [5.421, 9.359, 18.422], [0.647, 2.27, 23.918], [5.57, 4.018, 22.104], [5.518, 2.254, 18.677], [2.909, 3.988, 19.857], [4.465, 5.77, 22.386], [0.322, 4.017, 22.105], [5.91, 5.775, 23.908], [6.812, 3.748, 18.097], [9.419, 2.205, 20.153], [3.054, 7.522, 21.904], [5.569, 0.524, 22.104], [4.453, 2.271, 22.395], [1.697, 9.278, 19.967], [2.719, 0.5, 19.771], [4.146, 5.739, 20.25], [5.911, 9.268, 23.91], [1.667, 3.0, 16.934], [5.58, 7.522, 22.092], [7.774, 1.168, 15.238], [7.048, 0.523, 23.487], [6.895, 2.293, 20.153], [4.465, 9.272, 22.388], [0.205, 9.229, 18.363], [3.091, 2.273, 23.876], [2.882, 7.523, 19.718], [8.292, 4.011, 21.899], [8.135, 4.019, 19.747], [0.658, 5.774, 23.912], [1.641, 2.395, 19.672], [3.099, 9.273, 23.86], [4.186, 2.204, 20.271], [0.321, 0.524, 22.105], [3.04, 0.534, 21.909], [5.377, 5.577, 18.206], [4.172, 9.321, 20.207], [1.796, 4.017, 23.494], [8.342, 2.272, 23.867], [1.194, 3.619, 14.278], [0.332, 7.521, 22.095], [6.97, 5.905, 19.474], [8.305, 7.522, 21.894], [8.043, 0.536, 19.805], [0.153, 5.905, 18.324], [9.443, 9.302, 20.168], [0.657, 9.267, 23.911], [4.192, 3.894, 18.295], [10.123, 9.231, 16.467], [5.33, 8.86, 11.939], [4.885, 1.93, 15.562], [7.58, 3.54, 15.413], [5.68, 5.645, 16.354], [9.868, 7.301, 14.788], [6.411, 7.198, 14.762], [8.131, 10.044, 16.408], [2.4, 9.874, 13.207], [5.638, 4.441, 11.607], [1.429, 7.569, 18.191], [5.809, 2.714, 10.47], [4.088, 0.563, 18.184], [6.643, 0.624, 18.232], [5.198, 6.168, 12.672], [8.314, 0.303, 13.202], [1.043, 7.295, 11.305], [2.743, 9.294, 15.747], [2.807, 0.989, 16.089], [1.371, 0.465, 18.073], [8.219, 5.698, 15.138]]}, "structure_after_r2SCAN": {"cell_angstrom": [10.5, 10.5, 29.0], "elements": "O Si O O O O Si O O O Si O O O Si O O Si O Si O Si O O O Si O Si Si O Si Si O O O O Si O O O O O Si O O O O O Si Si Si Si O O O O O O O O Si O O Si Si Si O O Si O Si O Hf O O O Hf Hf Hf O O O Hf Hf O O O Hf Hf O O Hf O O O O Hf O O Hf Hf Hf O O O O O O Hf O Hf O O O O O Hf O Hf Hf O Hf O Hf O O O O O O Hf O Hf O O O O O Hf Hf O O O O O O Nd O Nd Nd In O In O O O O O Nd Nd O Nd O O", "tags": "10101111011001011011101010001011110111000010000100101010010000010110110022222221112212211212111112211222112221112121212121212121221122121211121111111111111111111111", "positions_angstrom": [[8.82, 2.728, 13.263], [9.276, 6.598, 8.799], [1.625, 10.421, 10.728], [2.996, 5.014, 5.082], [5.281, 0.546, 13.247], [1.442, 7.435, 13.86], [0.57, 3.616, 15.535], [3.209, 2.127, 13.505], [1.563, 6.036, 6.813], [8.968, 6.425, 10.327], [1.805, 2.649, 12.842], [9.256, 2.443, 7.367], [2.486, 1.594, 8.807], [9.785, 6.162, 12.65], [8.118, 1.306, 7.256], [10.304, 9.465, 12.319], [2.969, 7.775, 11.302], [5.619, 5.34, 8.353], [4.034, 0.669, 10.991], [2.92, 0.398, 9.853], [0.243, 5.147, 15.982], [3.418, 9.474, 7.336], [10.174, 3.806, 11.091], [8.483, 7.932, 8.281], [5.691, 3.216, 13.474], [4.455, 5.193, 5.785], [5.246, 6.572, 5.423], [1.819, 4.564, 6.15], [4.808, 1.964, 13.961], [4.248, 5.209, 7.443], [5.219, 10.384, 11.747], [1.047, 3.947, 10.235], [8.96, 7.284, 17.628], [8.427, 1.983, 10.879], [0.328, 7.123, 8.746], [7.256, 7.037, 12.295], [1.125, 10.352, 12.286], [1.633, 5.391, 10.334], [0.644, 3.569, 8.654], [4.739, 2.2, 7.499], [10.146, 8.079, 6.372], [4.772, 8.794, 6.761], [2.565, 8.477, 14.289], [6.522, 4.073, 7.834], [7.016, 1.912, 6.222], [3.622, 9.763, 8.939], [6.17, 6.789, 7.881], [6.677, 0.243, 11.065], [5.922, 2.996, 6.743], [5.887, 7.631, 6.508], [6.984, 1.63, 10.192], [8.675, 8.676, 6.855], [2.035, 3.05, 11.289], [8.685, 10.321, 6.904], [0.792, 1.357, 12.847], [0.257, 4.085, 6.047], [2.465, 3.141, 6.671], [9.83, 2.568, 15.764], [2.119, 8.528, 7.189], [7.323, 1.287, 8.67], [10.026, 3.853, 7.5], [3.101, 0.407, 6.603], [5.366, 3.873, 5.483], [8.398, 6.109, 11.835], [0.922, 7.451, 7.252], [8.853, 3.271, 11.786], [7.798, 4.544, 11.693], [9.201, 5.213, 7.9], [4.25, 7.547, 12.168], [5.375, 5.431, 9.893], [3.167, 1.871, 7.351], [7.318, 8.254, 6.018], [9.295, 2.036, 21.778], [7.94, 9.04, 23.239], [2.69, 5.536, 23.249], [7.94, 5.535, 23.24], [9.308, 5.535, 21.772], [6.639, 3.783, 22.878], [9.308, 9.037, 21.77], [6.262, 8.418, 16.454], [4.031, 8.018, 13.776], [6.466, 8.908, 19.191], [1.393, 7.286, 22.879], [6.645, 7.286, 22.87], [1.298, 5.306, 19.086], [7.882, 0.3, 21.289], [5.49, 2.038, 23.307], [-0.269, 1.975, 17.805], [7.725, 7.322, 19.226], [2.632, 3.778, 21.298], [8.897, 0.35, 17.697], [1.386, 0.288, 22.886], [9.033, 5.613, 19.676], [4.033, 7.224, 17.756], [9.24, 3.852, 17.868], [7.973, 8.812, 14.192], [4.958, 9.113, 17.771], [0.238, 2.036, 23.308], [5.161, 3.784, 21.494], [5.103, 2.022, 17.854], [2.55, 3.735, 19.217], [4.056, 5.536, 21.776], [-0.088, 3.784, 21.496], [5.5, 5.541, 23.298], [6.492, 3.516, 17.43], [9.004, 2.009, 19.601], [2.644, 7.288, 21.294], [5.16, 0.29, 21.494], [4.044, 2.037, 21.785], [1.329, 9.068, 19.415], [2.358, 0.307, 19.205], [3.757, 5.502, 19.668], [5.501, 9.035, 23.3], [1.509, 2.919, 16.709], [5.171, 7.288, 21.482], [7.532, 1.093, 14.929], [6.639, 0.289, 22.877], [6.471, 2.066, 19.446], [4.055, 9.038, 21.778], [-0.138, 9.034, 17.891], [2.682, 2.039, 23.267], [2.511, 7.269, 19.132], [7.883, 3.777, 21.29], [7.687, 3.774, 19.143], [0.249, 5.54, 23.303], [1.233, 2.154, 19.261], [2.689, 9.039, 23.25], [3.816, 1.991, 19.619], [-0.088, 0.29, 21.495], [2.631, 0.3, 21.299], [5.031, 5.374, 17.575], [3.795, 9.071, 19.594], [1.387, 3.783, 22.885], [7.932, 2.038, 23.258], [1.203, 3.614, 14.015], [-0.078, 7.287, 21.486], [6.598, 5.668, 18.878], [7.895, 7.288, 21.285], [7.57, 0.318, 19.222], [-0.259, 5.691, 17.902], [9.03, 9.055, 19.611], [0.248, 9.033, 23.301], [3.87, 3.729, 17.693], [9.962, 9.221, 15.972], [5.264, 8.788, 11.764], [4.647, 1.783, 15.577], [7.533, 3.514, 15.152], [5.416, 5.411, 15.758], [9.774, 7.213, 14.729], [6.284, 7.072, 14.398], [7.787, 9.886, 15.985], [2.228, 9.907, 13.432], [5.566, 4.397, 11.602], [1.026, 7.333, 17.674], [5.864, 2.679, 10.506], [3.684, 0.353, 17.623], [6.245, 0.335, 17.601], [4.799, 6.071, 12.532], [8.352, 0.282, 12.996], [0.877, 7.214, 11.317], [2.772, 9.054, 15.778], [2.409, 0.775, 15.643], [1.006, 0.306, 17.561], [8.07, 5.687, 14.898]]}, "notes_on_the_results": {"known_limit": "Where our DFT code holds a lanthanide's 4f shell in the core, it uses pslibrary's PAW files with an added f projector. That projector was set by agreement with VASP, so a repeat in VASP isn't wholly independent. "}, "run_times": ["melt and quench of 2 cells with the learned potential PET-MAD, 64 runs (164 atoms): 2,383 to 6,488 s each on 4 vCPUs (AMD EPYC, Intel Xeon).", "r²SCAN relaxation in our DFT code, 128 runs (164 atoms): 178 to 1,226 s each on 16 vCPUs (AMD EPYC, Intel Xeon).", "HSE06 single point in our DFT code, 4 runs (164 atoms): 500 to 1,017 s each on 16 vCPUs (AMD EPYC, Intel Xeon)."]}